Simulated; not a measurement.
{"series": "Rh(CH2CHCHCH2)(Cp)* → Rh(Cp)* + CH2CHCHCH2* (Cp is cyclopentadienyl, C5H5), on the clean faces of conductors", "what_changes": "the face", "about": "These values are gathered from the members' own records, and the series may have further members that aren't given here. A pair of members is compared in the methods that have both. The methods disagree on it if two put it in opposite orders, each by more than any stated margin, and it's otherwise too close to tell if one is within that margin. Signs are counted likewise. A percentage is null where the mean size is within the margin. Agreement between methods doesn't show that they're right.", "quantities": [{"quantity": "the reaction's energy, in eV", "methods_and_checks": ["Plane-wave PAW DFT. rev-vdW-DF2 made the structures and vibrations, from starts that learned potentials proposed, and r²SCAN+rVV10, optB88-vdW and RPBE are single points on those structures. optB88-vdW is close kin to rev-vdW-DF2, so their agreement shows little, and RPBE has no dispersion, so it binds large fragments too weakly. A star marks what is adsorbed. Each fragment is alone in its cell on a clean face, where a film that grows is crowded and rough. Energies are electronic, with no zero-point energy unless they say so. Against 9 binding energies of H, O and small molecules on Ru, Rh and Ir, derived from measurements, the mean absolute error was 0.33 eV (29% of the mean size) in rev-vdW-DF2, 0.49 (43%) in r²SCAN+rVV10, 0.33 (29%) in optB88-vdW and 0.29 (25%) in RPBE. In rev-vdW-DF2, all of them were too strong. RPBE's error is mostly that of NH₃ and two alkanes, which it binds too weakly or not at all. In rev-vdW-DF2, 7 differences between them of over 0.2 eV (0.61 on average) were 25% off, and 100% had the right sign. So rev-vdW-DF2 missed our pass mark (0.2 eV and 25%, with differences under 50% off and 85% right in sign). Trends between faces are barely tested. No measured case had a halogen, a precursor or a large ligand, or was on Mo or a compound. In all 26 whole reactions that were checked against tabulated enthalpies (of metal halides, carbonyls and RuO₄), all four methods put the way from the gaseous precursor to the film too far uphill, by a mean 1.6 to 1.9 eV a molecule (47% to 57% of the mean size). Their spread doesn't show this error, and how it's shared among the steps is unknown."], "members": [{"member": "Rh(100)", "note": "Rh(CH2CHCHCH2)(Cp)* has a ring that lies on the slab, and holds its Rh by only one carbon, so it's well on the way to splitting.", "rev-vdW-DF2": -0.45, "r²SCAN+rVV10": -0.36, "optB88-vdW": -0.63, "RPBE": -1.22}, {"member": "Rh(111)", "note": "Rh(CH2CHCHCH2)(Cp)* has a ring that lies on the slab, and holds its Rh by only one carbon, so it's well on the way to splitting.", "rev-vdW-DF2": -0.54, "r²SCAN+rVV10": -0.59, "optB88-vdW": -0.59, "RPBE": -0.91}, {"member": "Rh(211)", "note": "Rh(Cp)* has a ring that lies on the slab, and holds its Rh by only one carbon, so it's well on the way to splitting.", "rev-vdW-DF2": -1.41, "r²SCAN+rVV10": -1.5, "optB88-vdW": -1.37, "RPBE": -1.75}], "agreement": {"margin": 0.05, "all methods but RPBE": {"on_each_member's_sign": {"agree": 3, "disagree": 0}, "on_each_pair's_order": {"agree": 2, "disagree": 0, "too_close_to_tell": 1}}, "all methods": {"on_each_member's_sign": {"agree": 3, "disagree": 0}, "on_each_pair's_order": {"agree": 2, "disagree": 1}}, "r²SCAN+rVV10 against rev-vdW-DF2": {"on_each_member's_sign": {"agree": 3, "disagree": 0}, "on_each_pair's_order": {"agree": 3, "disagree": 0}, "mean_difference": -0.0167, "mean_absolute_difference_as_percent_of_the_mean_size": 9.6, "mean_absolute_difference_in_changes_between_members_as_percent_of_their_mean_size": 18.8}, "optB88-vdW against rev-vdW-DF2": {"on_each_member's_sign": {"agree": 3, "disagree": 0}, "on_each_pair's_order": {"agree": 2, "disagree": 0, "too_close_to_tell": 1}, "mean_difference": -0.0633, "mean_absolute_difference_as_percent_of_the_mean_size": 11.2, "mean_absolute_difference_in_changes_between_members_as_percent_of_their_mean_size": 22.9}, "RPBE against rev-vdW-DF2": {"on_each_member's_sign": {"agree": 3, "disagree": 0}, "on_each_pair's_order": {"agree": 2, "disagree": 1}, "mean_difference": -0.493, "mean_absolute_difference_as_percent_of_the_mean_size": 61.7, "mean_absolute_difference_in_changes_between_members_as_percent_of_their_mean_size": 44.8}}}, {"quantity": "the barrier, as the rise from the reactants to the highest of them, the top and the products, in eV", "methods_and_checks": ["Plane-wave PAW DFT. rev-vdW-DF2 made the structures and vibrations, from starts that learned potentials proposed, and r²SCAN+rVV10, optB88-vdW and RPBE are single points on those structures. optB88-vdW is close kin to rev-vdW-DF2, so their agreement shows little, and RPBE has no dispersion, so it binds large fragments too weakly. A star marks what is adsorbed. Each fragment is alone in its cell on a clean face, where a film that grows is crowded and rough. Energies are electronic, with no zero-point energy unless they say so. Against 15 barriers of small molecules on Ru, Rh, Ir and NiAl, derived from measurements (three are those of functionals that match molecular beams, one of them RPBE), the mean absolute error was 0.41 eV (46% of the mean size) in rev-vdW-DF2, 0.50 (55%) in r²SCAN+rVV10, 0.35 (39%) in optB88-vdW and 0.16 (18%) in RPBE. On average rev-vdW-DF2 put the 7 from the gas 0.56 eV (77%) too low, the 5 splittings on the surface 0.29 eV (31%) too low and the 3 recombinations 0.28 eV (22%) too high. In rev-vdW-DF2, 29 differences between them of over 0.2 eV (0.87 on average) were 58% off, and 86% had the right sign. So rev-vdW-DF2 missed our pass mark (0.2 eV and 25%, with differences under 50% off and 85% right in sign). RPBE met it. Trends between faces are barely tested. No measured case had a halogen, a precursor or a large ligand, or was on Mo or a silicide. In all 26 whole reactions that were checked against tabulated enthalpies (of metal halides, carbonyls and RuO₄), all four methods put the way from the gaseous precursor to the film too far uphill, by a mean 1.6 to 1.9 eV a molecule (47% to 57% of the mean size). Their spread doesn't show this error, and how it's shared among the steps is unknown."], "members": [{"member": "Rh(100)", "note": "Rh(CH2CHCHCH2)(Cp)* has a ring that lies on the slab, and holds its Rh by only one carbon, so it's well on the way to splitting. On PET-MAD the molecule broke as it landed in 17 of 112 tries, so it probably also has a faster way to split than this one.", "rev-vdW-DF2": 0.67, "r²SCAN+rVV10": 0.67, "optB88-vdW": 0.65, "RPBE": 0.6}, {"member": "Rh(111)", "note": "The reactants are still whole on both sides of this saddle, so it only changes how they're bound. Rh(CH2CHCHCH2)(Cp)* has a ring that lies on the slab, and holds its Rh by only one carbon, so it's well on the way to splitting.", "rev-vdW-DF2": 0.64, "r²SCAN+rVV10": 0.7, "optB88-vdW": 0.53, "RPBE": 0.57}, {"member": "Rh(211)", "note": "Rh(Cp)* has a ring that lies on the slab, and holds its Rh by only one carbon, so it's well on the way to splitting.", "rev-vdW-DF2": 0.08, "r²SCAN+rVV10": 0.08, "optB88-vdW": 0.09, "RPBE": 0.06}], "agreement": {"margin": 0.05, "all methods but RPBE": {"on_each_member's_sign": {"agree": 3, "disagree": 0}, "on_each_pair's_order": {"agree": 2, "disagree": 0, "too_close_to_tell": 1}}, "all methods": {"on_each_member's_sign": {"agree": 3, "disagree": 0}, "on_each_pair's_order": {"agree": 2, "disagree": 0, "too_close_to_tell": 1}}, "r²SCAN+rVV10 against rev-vdW-DF2": {"on_each_member's_sign": {"agree": 3, "disagree": 0}, "on_each_pair's_order": {"agree": 2, "disagree": 0, "too_close_to_tell": 1}, "mean_difference": 0.02, "mean_absolute_difference_as_percent_of_the_mean_size": 4.3, "mean_absolute_difference_in_changes_between_members_as_percent_of_their_mean_size": 10.2}, "optB88-vdW against rev-vdW-DF2": {"on_each_member's_sign": {"agree": 3, "disagree": 0}, "on_each_pair's_order": {"agree": 2, "disagree": 0, "too_close_to_tell": 1}, "mean_difference": -0.04, "mean_absolute_difference_as_percent_of_the_mean_size": 10.1, "mean_absolute_difference_in_changes_between_members_as_percent_of_their_mean_size": 20.3}, "RPBE against rev-vdW-DF2": {"on_each_member's_sign": {"agree": 3, "disagree": 0}, "on_each_pair's_order": {"agree": 2, "disagree": 0, "too_close_to_tell": 1}, "mean_difference": -0.0533, "mean_absolute_difference_as_percent_of_the_mean_size": 11.5, "mean_absolute_difference_in_changes_between_members_as_percent_of_their_mean_size": 8.5}}}]}